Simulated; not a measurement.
{"formula": "As2Te3", "space_group": "C2/m", "property": "a dopant's or impurity's charge states, levels and formation energy", "of": {"defect": "Ni on As's site", "site": ["As", "4i", 0.2951, 0, 0.8586]}, "series": ["Guests on As's site in As2Te3 (C2/m)", "Ni on As's site in different crystals"], "results": {"r²SCAN+rVV10": {"method": {"name": "r²SCAN+rVV10 supercell at one k-point, searched from several starting structures in PBEsol, corrected for its size, and set against HSE06's band edges, with the energies of the states that are stable or nearly so from a larger supercell of 100 atoms at four k-points", "program": "VASP 6.6.1 for the supercells and the alignment of the band edges, and our DFT code for the host's permittivities, gap in HSE06 and competing phases, with our own scripts for the search, the relaxations and the size correction", "known_error": "As it's run here, against 45 measured levels of 3d metals on a site (19 in Si or Ge), this method was 0.21 eV off on average, or 17% of the gap (101% at worst), and mostly too high, where guessing mid-gap is 24% off. Any that it didn't find in the gap (8) count as at its edge. That missed our pass mark, since it often mistook the change from one guest to another. As it's run here, 30 levels of 3d metals were 0.19 eV from measured ones on average, or 22% of their mean depth, and mostly too high. Any that it didn't find in the gap (1) count as at its edge. For impurities of all sorts it missed our pass mark in Ge, since it lacked over a fifth of the levels and it often mistook the change from one guest to another: 29 levels were 24% of the gap off on average, and mostly too high. The tests of the method as it's run here weren't blind: the calculation, and our rules for which values count, were refined after results on those cases had been seen, though nothing was fitted to them. With earlier builds and no larger supercell, a blind test passed our mark on 28 levels of Ti to Cu, nearly all in tetrahedral semiconductors, whose depths were 0.18 eV from measured ones on average (21% of the mean depth), though both in gaps of over 3.5 eV were 0.8 eV too high. Formation energies were checked only for 8 interstitial 3d metals in Si, and were 0.43 eV (16%) from measured ones on average, and mostly too low.", "formation_energies": "They are VASP's, all raised by 0.01 eV, which is our DFT code's difference from it on single points at a charge of 0, each with its own elements. That is because VASP's PAW files here are lighter."}, "values": {"host_band_gap_in_HSE06_eV": 0.76, "stable_charges": [1, 0, -1], "transition_levels": [{"charges": "+1/0", "above_valence_band_eV": 0.31, "below_conduction_band_eV": 0.45}, {"charges": "0/-1", "above_valence_band_eV": 0.42, "below_conduction_band_eV": 0.34}], "formation_energy_with_fermi_level_at_valence_band_top_eV": {"+1": 0.5, "0": 0.81, "-1": 1.23, "-2": 2.29, "-3": 3.67}, "formation_energy_with_fermi_level_in_mid_gap_eV": 0.81, "growth_for_these_energies": {"favours_the_defect": "most", "chemical_potentials_from_elements_at_0_K_eV": {"Ni": -0.86, "As": -0.02}, "in_equilibrium_with": ["elemental Te", "solid NiAs₂ from the Materials Project"]}, "unpaired_electrons": {"+1": 0, "0": 1, "-1": null}}, "bader_charges": {"method": "Bader's partition of r²SCAN+rVV10's density in our DFT code, on VASP's structures and spins, in units of e. They are usually much smaller than formal charges.", "by_the_cell's_charge": {"+1": {"guest": 0.19, "atom_that_it_replaces": 0.23, "nearest_neighbours": [{"element": "Te", "count": 6, "mean_charge": -0.06, "in_the_perfect_crystal": -0.12}]}, "0": {"guest": 0.25, "atom_that_it_replaces": 0.23, "nearest_neighbours": [{"element": "Te", "count": 6, "mean_charge": -0.12, "in_the_perfect_crystal": -0.12}]}, "−1": {"guest": 0.39, "atom_that_it_replaces": 0.23, "nearest_neighbours": [{"element": "Te", "count": 6, "mean_charge": -0.18, "in_the_perfect_crystal": -0.12}]}}}, "second_code": {"method": "Our DFT code repeated the stable states in r²SCAN+rVV10 as single points on VASP's structures and spins, with its own PAW files and its own energies of the elements. It then searched each for a lower electronic state, with the spin free and the atoms held. The structures, the band edges, any change in a larger supercell and any hydrogen-like estimate are taken from the first calculation, so those aren't checked.", "levels_above_valence_band": {"(+1/0)": {"VASP_eV": 0.31, "dft_eV": 0.31, "difference_as_percent_of_the_gap": -0.1}, "(0/−1)": {"VASP_eV": 0.42, "dft_eV": 0.4, "difference_as_percent_of_the_gap": -2.9}}, "formation_energy_from_the_elements_in_mid_gap": {"VASP_eV": -0.05, "dft_eV": -0.04}, "search_by_charge": {"+1": "It found no state more than 0.05 eV lower.", "0": "It found no state more than 0.05 eV lower.", "−1": "It found no state more than 0.05 eV lower."}}, "g0w0": {"method": "Our DFT code ran G₀W₀ from r²SCAN, without spin–orbit coupling, on the host's own cell, with a k-mesh of 4×4×2, and on the defect's closed shells, with the supercell's 50 sites and one k-point. A closed shell's quasiparticle gives the level with the atoms held, and our own code corrects that for the cell's size, taking its charge as a point. VASP's energy of the relaxation that follows is added where an electron leaves, and subtracted where one arrives. A level that takes several electrons at once is the mean of its steps. These levels weren't converged in the cell's size or checked against measurements, and a d or f level can depend strongly on the functional from which G₀W₀ starts.", "levels": {"(+1/0)": {"r²SCAN+rVV10's_level_as_percent_of_HSE06's_gap": 40, "G₀W₀'s_level_above_its_valence_band_eV": 0.37, "as_percent_of_its_gap": 50, "steps": [{"from_charge": 1, "to_charge": 0, "G₀W₀'s_level_with_the_atoms_held_eV": 0.51, "r²SCAN+rVV10's_relaxation_energy_eV": 0.23, "change_in_a_larger_supercell_eV": 0.09}]}}}}, "HSE06": {"method": {"name": "HSE06 supercell at one k-point, with the atoms relaxed from where r²SCAN+rVV10 left them after a search in PBEsol, and corrected for its size, with r²SCAN+rVV10's changes of energy in a larger supercell of 100 atoms at four k-points", "program": "Our DFT code, after the semilocal runs in VASP 6.6.1, with our own scripts for the search, the relaxations and the size correction", "known_error": "As it's run here, against 45 measured levels of 3d metals on a site (19 in Si or Ge), this method was 0.18 eV off on average, or 16% of the gap (101% at worst), where guessing mid-gap is 24% off. Any that it didn't find in the gap (7) count as at its edge. That missed our pass mark, since it often mistook the change from one guest to another. As it's run here, 30 levels of 3d metals were 0.18 eV from measured ones on average, or 21% of their mean depth. Any that it didn't find in the gap (5) count as at its edge. For impurities of all sorts it missed our pass mark in Ge, since it lacked over a fifth of the levels and it often mistook the change from one guest to another: 30 levels were 24% of the gap off on average, and mostly too high. The tests of the method as it's run here weren't blind: the calculation, and our rules for which values count, were refined after results on those cases had been seen, though nothing was fitted to them."}, "values": {"host_band_gap_eV": 0.73, "stable_charges": [1, 0, -1], "transition_levels": [{"charges": "+1/0", "above_valence_band_eV": 0.03, "below_conduction_band_eV": 0.7}, {"charges": "0/-1", "above_valence_band_eV": 0.11, "below_conduction_band_eV": 0.62}]}}, "DD-RSH-CAM": {"method": {"name": "DD-RSH-CAM supercell at one k-point, with the atoms relaxed from where r²SCAN+rVV10 left them after a search in PBEsol, and also from where the other hybrid did, and corrected for its size, with r²SCAN+rVV10's changes of energy in a larger supercell of 100 atoms at four k-points", "program": "Our DFT code, after the semilocal runs in VASP 6.6.1, with our own scripts for the search, the relaxations and the size correction", "known_error": "As it's run here, against 42 measured levels of 3d metals on a site (19 in Si or Ge), this method was 0.23 eV off on average, or 19% of the gap (89% at worst), where guessing mid-gap is 24% off. Any that it didn't find in the gap (7) count as at its edge. That missed our pass mark, since it often mistook the change from one guest to another. It gave no value for 3 more. As it's run here, 27 levels of 3d metals were 0.44 eV from measured ones on average, or 51% of their mean depth. We count that as a miss. Any that it didn't find in the gap (7) count as at its edge. It gave no value for 3 more, which may be the harder ones. For impurities of all sorts it missed our pass mark in Ge, since it lacked over a fifth of the levels and it often mistook the change from one guest to another: 30 levels were 23% of the gap off on average, and mostly too high. The tests of the method as it's run here weren't blind: the calculation, and our rules for which values count, were refined after results on those cases had been seen, though nothing was fitted to them."}, "values": {"host_band_gap_eV": 0.6, "stable_charges": [0, -1], "further_charges_may_be_stable": true, "transition_levels": [{"charges": "0/-1", "above_valence_band_eV": null, "below_conduction_band_eV": null}]}}}, "formation_energy_from_the_elements_in_mid_gap": {"about": "The guest comes from its element at 0 K, and any atom that it replaces returns to its own, so no compound limits their chemical potentials. The Fermi level is in the middle of HSE06's gap, and each method has its own lowest charge there. The elements have r²SCAN's structures and magnetic orders in each method, but for weak moments and moves worth under 0.05 eV, and any change that r²SCAN found in a larger supercell is added in each. Unless it's noted otherwise, the r²SCAN and rev-vdW-DF2 values are VASP's, shifted by our DFT code's difference from it on single points in r²SCAN. The HSE06 value comes from the same code and supercells as its levels, with no dispersion forces. The rev-vdW-DF2 value comes from single points in VASP on r²SCAN's structures and spins, at each charge within 0.5 eV of the lowest in r²SCAN. HSE06's and rev-vdW-DF2's formation energies haven't been checked against measurements. The charge in mid-gap is 0 in r²SCAN+rVV10, −1 in HSE06, +1 in rev-vdW-DF2. HSE06's value rests on elemental Ni, and a hybrid is poorly suited to a magnetic metal.", "r²SCAN+rVV10": {"program": "VASP, shifted towards our DFT code", "charge": 0, "energy_eV": -0.04}, "HSE06": {"program": "our DFT code", "charge": -1, "energy_eV": -0.71, "by_charge_with_fermi_level_at_valence_band_top_eV": {"+1": -0.48, "0": -0.45, "−1": -0.34}}, "rev-vdW-DF2": {"program": "VASP, shifted towards our DFT code", "charge": 1, "energy_eV": 0.07}, "agreement": {"on_the_sign": "too near zero to tell", "spread_eV": 0.78, "spread_as_percent_of_the_mean_size": 285}}, "explaining_quantities": {"about": "These are for the first supercell, and the charges that came out stable, except those whose energy is only an estimate. Each functional relaxes from the last one's structure, and stops once it's predicted to gain under 8 meV more (16 in r²SCAN, after its first step), so distances may be a few hundredths of an Å off its own minimum, or still the last one's. One k-point can split bonds that should be equal, by as much as 6% for a soft centre in a narrow gap, and so a splitting of that size doesn't show a real distortion. A guest's move off its site may be false too. Orbitals are Kohn–Sham ones at the supercell's one k-point, which misses the band edges, and count from that functional's own valence-band top with no correction for the cell's charge, so they aren't transition levels. The nearest atoms needn't all be bonded.", "host_band_edges_on_r²SCAN+rVV10's_structure_with_the_mean_potentials_aligned": {"r²SCAN+rVV10": {"valence_band_top_eV": 0.0, "conduction_band_bottom_eV": 0.52}, "HSE06": {"valence_band_top_eV": -0.15, "conduction_band_bottom_eV": 0.61}}, "host_static_permittivity_in_r²SCAN_principal_values": [21.2, 119.8, 139.8], "r²SCAN+rVV10": {"moments_and_shares": "within VASP's atomic spheres", "nearest_atoms_of_the_replaced_atom_Å": {"Te": [2.73, 2.83, 2.83, 2.93, 2.93, 3.0]}, "by_charge": {"+1": {"nearest_atoms_Å": {"Te": [2.58, 2.66, 2.66, 2.69]}, "guest_off_its_site_Å": 0.13, "largest_move_of_a_host_atom_Å": 0.47, "the_cell's_moment_μB": 0, "highest_filled_orbital": {"eV": -0.15, "percent_on_the_guest": 3}, "lowest_empty_orbital": {"eV": 0.34, "percent_on_the_guest": 37}}, "0": {"nearest_atoms_Å": {"Te": [2.61, 2.81, 3.02]}, "guest_off_its_site_Å": 0.1, "largest_move_of_a_host_atom_Å": 0.54, "the_cell's_moment_μB": 1, "moment_on_the_guest_μB": 0.6, "highest_filled_orbital": {"eV": -0.02, "percent_on_the_guest": 17}, "lowest_empty_orbital": {"eV": 0.47, "percent_on_the_guest": 30}}, "-1": {"is_settled": false, "nearest_atoms_Å": {"Te": [2.64, 2.74, 2.74, 2.78, 2.79]}, "guest_off_its_site_Å": 0.12, "largest_move_of_a_host_atom_Å": 0.36, "the_cell's_moment_μB": 2, "moment_on_the_guest_μB": 1.11, "highest_filled_orbital": {"eV": 0.09, "percent_on_the_guest": 22}, "lowest_empty_orbital": {"eV": 0.65, "percent_on_the_guest": 4}}}}, "HSE06": {"moments_and_shares": "Hirshfeld's and Voronoi's, in our DFT code", "nearest_atoms_of_the_replaced_atom_Å": {"Te": [2.7, 2.82, 2.82, 2.91, 2.92, 2.99]}, "by_charge": {"+1": {"nearest_atoms_Å": {"Te": [2.56, 2.64, 2.64, 2.65, 2.66]}, "guest_off_its_site_Å": 0.14, "largest_move_of_a_host_atom_Å": 0.5, "the_cell's_moment_μB": 0, "highest_filled_orbital": {"eV": -0.18, "percent_on_the_guest": 1}, "lowest_empty_orbital": {"eV": 0.69, "percent_on_the_guest": 23}}, "0": {"nearest_atoms_Å": {"Te": [2.57, 2.65, 2.66, 2.84, 3.05]}, "guest_off_its_site_Å": 0.12, "largest_move_of_a_host_atom_Å": 0.52, "the_cell's_moment_μB": 1, "moment_on_the_guest_μB": 1.0, "highest_filled_orbital": {"eV": -0.13, "percent_on_the_guest": 2}, "lowest_empty_orbital": {"eV": 0.51, "percent_on_the_guest": 13}}, "-1": {"nearest_atoms_Å": {"Te": [2.78, 2.79, 2.82, 2.83]}, "guest_off_its_site_Å": 0.12, "largest_move_of_a_host_atom_Å": 0.35, "the_cell's_moment_μB": 2, "moment_on_the_guest_μB": 1.36, "highest_filled_orbital": {"eV": -0.12, "percent_on_the_guest": 3}, "lowest_empty_orbital": {"eV": 0.92, "percent_on_the_guest": 0}}}}, "DD-RSH-CAM": {"moments_and_shares": "Hirshfeld's and Voronoi's, in our DFT code", "nearest_atoms_of_the_replaced_atom_Å": {"Te": [2.72, 2.82, 2.82, 2.93, 2.93, 2.99]}, "by_charge": {"-1": {"is_settled": false, "nearest_atoms_Å": {"Te": [2.77, 2.83, 2.84, 2.9, 2.9]}, "guest_off_its_site_Å": 0.12, "largest_move_of_a_host_atom_Å": 0.4, "the_cell's_moment_μB": 2, "moment_on_the_guest_μB": 1.73, "highest_filled_orbital": {"eV": -0.15, "percent_on_the_guest": 1}, "lowest_empty_orbital": {"eV": 0.82, "percent_on_the_guest": 0}}}}}, "structure": {"host": {"relaxed_in": "r²SCAN+rVV10", "relaxed_by": "our DFT code", "cell": {"a": 14.613, "b": 4.022, "c": 9.989, "beta": 94.73}, "sites": [["As", "4i", 0.1175, 0, 0.4386], ["As", "4i", 0.2951, 0, 0.8586], ["Te", "4i", 0.1283, 0, 0.9679], ["Te", "4i", 0.2785, 0, 0.3361], ["Te", "4i", 0.4653, 0, 0.7121]], "starting_structure": "a measured one from the Crystallography Open Database"}, "defect_in_r²SCAN+rVV10": {"supercell_vectors_Å": [[-0.856, 0.0, 9.952], [7.307, -10.054, 0.024], [7.307, 10.054, 0.024]], "the_16_nearest_atoms_from_the_guest_by_charge_Å": {"+1": [["Te", 2.25, 0.0, -1.18], ["Te", -2.33, 0.0, 1.11], ["Te", -0.79, 1.87, -1.72], ["Te", -0.8, -1.87, -1.72], ["Te", 0.9, -1.83, 1.74], ["Te", 0.91, 1.83, 1.75], ["As", 1.59, 2.09, -2.83], ["As", 1.59, -2.1, -2.83], ["As", -1.57, -1.99, 2.92], ["As", -1.57, 1.99, 2.92], ["As", 0.03, 4.05, 0.14], ["As", 0.03, -4.05, 0.14], ["Te", -2.51, 4.04, 1.17], ["Te", -2.51, -4.05, 1.17], ["As", -2.46, 0.0, -4.25], ["Te", 2.7, -3.96, -1.24]], "0": [["Te", 2.17, 0.08, -1.27], ["Te", -2.29, 0.02, 1.11], ["Te", -0.8, -1.84, -1.68], ["Te", 0.85, 1.9, 1.61], ["Te", 1.01, -1.9, 1.8], ["Te", -1.04, 2.07, -1.94], ["As", 1.6, -2.03, -2.8], ["As", -1.49, -2.01, 2.89], ["As", -1.57, 1.99, 2.87], ["As", 1.36, 2.19, -3.03], ["As", 0.1, -4.02, 0.16], ["As", -0.09, 4.12, 0.04], ["Te", -2.46, -3.98, 1.12], ["As", -2.37, -0.01, -4.21], ["Te", -0.73, 0.02, 4.87], ["Te", -2.57, 4.06, 1.17]], "-1, not settled": [["Te", 2.31, 0.02, -1.25], ["Te", -2.39, -0.01, 1.13], ["Te", 0.9, 1.93, 1.73], ["Te", 0.91, -1.92, 1.74], ["Te", -0.81, -1.95, -1.81], ["Te", -0.85, 1.95, -1.81], ["As", -1.57, 1.96, 2.88], ["As", -1.56, -1.98, 2.88], ["As", 1.59, -2.07, -2.83], ["As", 1.56, 2.08, -2.84], ["As", 0.01, -4.03, 0.12], ["As", -0.03, 4.04, 0.12], ["As", -2.39, -0.01, -4.21], ["Te", -2.53, -4.02, 1.14], ["Te", -2.56, 4.01, 1.14], ["Te", -0.77, 0.0, 4.89]]}}}, "notes": {"on all the methods": ["Charges from +1 to −3 were calculated, in a supercell of 50 atoms whose images lie 10.0 Å apart. There, at one mean-value k-point, away from Γ, VASP relaxed 137 defect structures with PBEsol, and then, with r²SCAN+rVV10, the best at each charge that the defect held. A relaxation stops, often at its first step in the second functional, once it is predicted to gain under 4 meV more in the first or 8 meV in the second (16 after its first step), and that gain is counted. One that runs out of steps may have up to 50 meV left. The size correction (after Kumagai and Oba) uses a static permittivity of 21 to 140 by axis. Of the structures in PBEsol, 44 began from random distortions on the reported site, at charges of +1, 0, −1, −2 and −3, and eight of these came to no usable end. Where PBEsol left other forms near the best there, the lowest few were relaxed in r²SCAN+rVV10 too. Last, eight in PBEsol began from the best structure of a nearby charge. That stage, with its finds carried to nearby charges, lowered the first supercell's own state by 0.10 eV at +1. Since the first supercell's size can decide between close structures, six more of them, at charges of +1, 0 and −1, were relaxed in r²SCAN+rVV10 in a larger one too. For the charge +1 such a structure lies 0.21 eV (27% of HSE06's gap) below the earlier choice there, and 0.10 eV above it in the first supercell. It takes that one's place in both cells. A structure that was replaced didn't go on to the hybrids, in which it could be the lower. Each of two sites of As had its own search through the charges. The numbers here are for the site As2, on which the defect costs least in r²SCAN+rVV10, to within 0.05 eV, at a charge of 0.", "The levels on the other site are only for information, and are from r²SCAN+rVV10's energies in the first supercell, counted from HSE06's valence-band top. On As1 it costs 0.60 eV more in mid-gap, and has (+1/0) at 0.17 eV; (0/−1) at 0.33 eV; (−1/−3) at 0.74 eV.", "At a charge of −3 the larger supercell changed the energy by far more than is usual, so the two cells may have relaxed to different structures, and the energies and levels there are less sure.", "Only the nearest neighbours are listed, so longer bonds may be left out.", "An element's sites are numbered in the order in which the structure lists them.", "Every value leaves out spin–orbit coupling, which in r²SCAN+rVV10 narrows the host's gap by 0.14 eV (26%).", "The host was relaxed with its symmetry kept. On a coarser k-mesh that both codes took, VASP's gap with the supercell's PAW files differs from our DFT code's in HSE06 by −0.042 eV (−5.5%), and in DD-RSH-CAM by −0.019 eV (−3.1%). The conduction-band bottom is set by our DFT code's gap, so depths below it from VASP's cells would change by as much against VASP's own.", "DD-RSH-CAM's share of exact exchange comes from the electronic permittivity in r²SCAN, and wasn't made self-consistent. Fitted to the screening in the random-phase approximation on r²SCAN's bands, its inverse range is 1.20 Å⁻¹.", "The search can still miss a lower structure. In 91 settled defects of a random sample, twelve further random starting structures at each charge that they held lowered the least energy at some Fermi level by over 0.1 eV in 11, in r²SCAN's first supercell. The median of those falls was 0.4 eV (17% of the gap), and the largest 1.9 eV. Counting unstable charges too, 27 of 424 states fell by over 0.1 eV. This record's values include no such further random structures.", "At a charge of +1, the stage with random starts replaced the search's earlier state, for a gain of under 0.5 eV. That earlier state may not have gone on to any larger supercell or hybrid, where it could be the lower. ", "To scale any error here, 0.1 eV is 13% of this crystal's gap in HSE06. The tests and other runs of ours that the methods' notes cite mostly used earlier builds of the programs."], "on r²SCAN+rVV10": ["Aligned by the mean electrostatic potential, HSE06's valence-band top lies 0.15 eV below r²SCAN+rVV10's, and its conduction-band bottom 0.09 eV above r²SCAN+rVV10's, whose gap is 0.52 eV with the supercell's settings. Unless it is said below, a deep level stays put while those edges move, so its depth changes by that edge's shift.", "With r²SCAN+rVV10, VASP also relaxed the states that are stable or nearly so in a larger supercell, of 100 atoms whose images lie 14.6 Å apart, and corrected them likewise. That changed their energies by +0.14 eV at +1, +0.23 eV at 0, +0.20 eV at −1, +0.47 eV at −2 and +0.87 eV at −3. In that cell they and the perfect crystal were last relaxed with four k-points in place of one, which by itself changed their energies by up to 0.01 eV. But at −2 the run with four can't be used, as it didn't finish, moved the far atoms too or brought one of the defect's levels into a band. So the energy there is less sure, and takes that change from the nearest charge that has its own. The results include those changes, while the structures and the relaxation that follows a capture are the first cell's. Any other charge takes the change of the nearest one that was repeated, or of that one's earlier structure where the larger cell chose another. Counting from the valence-band top, and with the structures that the larger cell chose, the first cell alone gave (+1/0) at 0.21 eV; (0/−1) at 0.45 eV. A still larger cell might move the formation energy by up to as much again, either way.", "At a charge of −1 the defect can capture a hole from the valence-band top, which frees 0.42 eV. The atoms then move, by 7.2 amu^½ Å in mass-weighted distance, and give 0.23 eV to phonons, so the emission peaks at 0.20 eV. Of that relaxation, 0.03 eV is the correction for the cell's size, mostly for the ions' polarisation beyond it. The motion and its forces are only those within the cell. By the forces that set off that motion, the phonons' mean energy is 10 meV, and so the Huang–Rhys factor is 24. That makes the band 0.11 eV wide at half its height in the cold, and 0.26 eV at 300 K. The two states' parabolas cross 0.04 eV up, which is the classical barrier to capture without light. Any error in HSE06's gap passes into these energies. Stiff modes rule the phonons' mean energy, so the Huang–Rhys factor is a lower bound. This isn't the light of a transition within Ni's own d or f shells, which wasn't calculated. By these energies so much of what the capture frees goes to phonons that it would hardly give light, so its peak and width are only for information. In our tests of an earlier version of this method in GaN, emission peaks were 0.15 to 0.9 eV too low, or 4 to 26% of its gap.", "At a charge of −1 and −3 at least one starting structure didn't settle, or moved atoms too far out for this cell, and is left out. Where Ni has a partly filled d or f shell, its levels are less sure, since r²SCAN misplaces such a shell. The spin isn't settled, since in the first supercell, with no unpaired electrons the charge of −1 lies only about 0.15 eV higher than with two.", "The charge 0 is stable by only 0.06 eV, which is within this method's error, so it may not be stable at all.", "The chemical potentials rest on energies at 0 K in r²SCAN+rVV10, by our DFT code, of the elements, the host and any competing phases, each relaxed within its symmetry and searched for lower magnetic states in small cells. Those phases were picked from lists of known and predicted crystals by earlier calculations and learned potentials' estimates, so one may have been missed. Unmeasured cells that seem to be only the host with a little of the guest weren't counted."], "on HSE06": ["Our DFT code then relaxed the perfect cell and six of the defect's structures in HSE06, on the same lattice but without dispersion forces. The perfect cell's atoms moved by up to 0.03 Å, which gained 0.08 eV, and the defect's structures were given the same moves beforehand. The valence-band top and the gap of 0.73 eV are HSE06's by our DFT code for the crystal's own cell, whose atoms were relaxed likewise, but on a k-mesh and with its symmetry kept. That narrowed the gap by 0.03 eV.", "At each structure's end our DFT code searched for a lower electronic state, with the net spin free. The atoms were held in that search, so it can miss a state that is lower only once they have moved. For the states that count it found none more than 0.03 eV lower.", "With r²SCAN+rVV10, VASP also relaxed the states that are stable or nearly so in a larger supercell, of 100 atoms whose images lie 14.6 Å apart, and corrected them likewise. That changed their energies by +0.14 eV at +1, +0.23 eV at 0, +0.20 eV at −1, +0.47 eV at −2 and +0.87 eV at −3. In that cell they and the perfect crystal were last relaxed with four k-points in place of one, which by itself changed their energies by up to 0.01 eV. But at −2 the run with four can't be used, as it didn't finish, moved the far atoms too or brought one of the defect's levels into a band. So the energy there is less sure, and takes that change from the nearest charge that has its own. HSE06 wasn't run in that cell, and its energies at those charges are given the same changes. Any other charge takes the change of the nearest one that was repeated, or of that one's earlier structure where the larger cell chose another.", "As the Fermi level rises through the gap, the defect's charge goes from +1 to 0, then −1. (+1/0) lies 0.03 eV above the valence-band top and 0.70 eV below the conduction-band bottom. (0/−1) lies 0.11 eV above the valence-band top and 0.62 eV below the conduction-band bottom.", "Counting from the valence-band top, the study from r²SCAN+rVV10's energies, in HSE06's gap of 0.76 eV on r²SCAN's structure, has (+1/0) at 0.31 eV; (0/−1) at 0.42 eV.", "The defect's own relaxation in HSE06 gained 0.03 eV at +1, 0.05 eV at 0, 0.07 eV at −1, 0.16 eV at −2 and 0.06 eV at −3.", "At a charge of −1 and −3 at least one starting structure didn't settle, or moved atoms too far out for this cell, and is left out. Where Ni has a partly filled d or f shell, its levels are less sure, since its starting structures and spins come from semilocal functionals, and a hybrid too can misplace such a shell.", "The charge 0 is stable by only 0.04 eV, which is within this method's error, so it may not be stable at all. The level (+1/0) lies so near the valence-band top that the charge +1 may not be stable."], "on DD-RSH-CAM": ["Our DFT code then relaxed the perfect cell and eight of the defect's structures in DD-RSH-CAM, on the same lattice but without dispersion forces. The perfect cell's atoms moved by up to 0.02 Å, which gained 0.01 eV, and the defect's structures were given the same moves beforehand. The valence-band top and the gap of 0.60 eV are DD-RSH-CAM's by our DFT code for the crystal's own cell, whose atoms were relaxed likewise, but on a k-mesh and with its symmetry kept. That hardly changed the gap. DD-RSH-CAM's share of exact exchange falls from 100% at short range to 3% at long range, which is the inverse of the crystal's electronic permittivity, and is half way between at 0.4 Å.", "At each structure's end our DFT code searched for a lower electronic state, with the net spin free. The atoms were held in that search, so it can miss a state that is lower only once they have moved. At a charge of +1 it found a state 1.64 eV lower, with a net moment of 0.0 μB, which isn't counted, since a carrier is in a band or a wide orbital there, which gains too much by exchange with itself in so small a cell. At a charge of −2 it found a state 0.48 eV lower, with a net moment of 1.0 μB, which isn't counted, since a carrier is in a band or a wide orbital there, which gains too much by exchange with itself in so small a cell. At a charge of −3 it found a state 1.01 eV lower, with a net moment of 2.0 μB, which isn't counted, since a carrier is in a band or a wide orbital there, which gains too much by exchange with itself in so small a cell.", "At a charge of +1 the defect was also relaxed from the structure and spin that it has in HSE06, which gave no clearly lower state that it holds tightly. At a charge of 0 the defect was also relaxed from the structure and spin that it has in HSE06, which gave no clearly lower state that it holds tightly.", "With r²SCAN+rVV10, VASP also relaxed the states that are stable or nearly so in a larger supercell, of 100 atoms whose images lie 14.6 Å apart, and corrected them likewise. That changed their energies by +0.14 eV at +1, +0.23 eV at 0, +0.20 eV at −1, +0.47 eV at −2 and +0.87 eV at −3. In that cell they and the perfect crystal were last relaxed with four k-points in place of one, which by itself changed their energies by up to 0.01 eV. But at −2 the run with four can't be used, as it didn't finish, moved the far atoms too or brought one of the defect's levels into a band. So the energy there is less sure, and takes that change from the nearest charge that has its own. DD-RSH-CAM wasn't run in that cell, and its energies at those charges are given the same changes. Any other charge takes the change of the nearest one that was repeated, or of that one's earlier structure where the larger cell chose another.", "As the Fermi level rises through the gap, the defect's charge goes from 0 to −1. (0/−1) isn't settled: at a charge of 0, a further hole may well be held like the one before it, but this method can't show by how much. It isn't known whether the defect can turn positive.", "Counting from the valence-band top, the study from r²SCAN+rVV10's energies, in HSE06's gap of 0.8 eV, has (+1/0) at 0.31 eV; (0/−1) at 0.42 eV. That puts (+1/0) 0.45 eV and (0/−1) 0.34 eV below HSE06's conduction-band bottom.", "In DD-RSH-CAM some of the charge is in a band at a charge of 0, so that state is left out.", "The defect's own relaxation in DD-RSH-CAM gained 0.20 eV at +1, 0.26 eV at −1, 0.32 eV at −2 and 0.34 eV at −3.", "At a charge of −1 and −3 at least one starting structure didn't settle, or moved atoms too far out for this cell, and is left out. Where Ni has a partly filled d or f shell, its levels are less sure, since its starting structures and spins come from semilocal functionals, and a hybrid too can misplace such a shell.", "These further numbers aren't settled. A state at a charge of 0 isn't counted, since some of the charge is in a band. If it is counted, then by DD-RSH-CAM's own states, at +1, 0, −1, −2 and −3, (0/−1) lies 0.09 eV inside the valence band. The energy of so spread a hole depends on the cell. At its one k-point, the perfect crystal's highest filled level lies 0.16 eV below the valence-band top, and the hole gains up to 0.06 eV by exchange with itself."]}, "run_times": ["HSE06 single point, with a search for lower states, in our DFT code (50 atoms): 322 s on 8 vCPUs (AMD EPYC).", "HSE06 relaxation, with a search for lower states, in our DFT code, 7 runs (50 atoms): 305 to 2,615 s each on 8 vCPUs (AMD EPYC, Intel Xeon).", "HSE06 band edges of the host in our DFT code, 2 runs (10 atoms): 65 to 84 s each on 16 vCPUs (Intel Xeon).", "HSE06 relaxation of the host's own cell in our DFT code (10 atoms): 131 s on 8 vCPUs (Intel Xeon).", "DD-RSH-CAM single point, with a search for lower states, in our DFT code (50 atoms): 480 s on 8 vCPUs (AMD EPYC).", "DD-RSH-CAM relaxation, with a search for lower states, in our DFT code, 10 runs (50 atoms): 340 to 16,790 s each on 8 vCPUs (AMD EPYC, Intel Xeon).", "DD-RSH-CAM band edges of the host in our DFT code, 2 runs (10 atoms): 95 to 161 s each on 16 vCPUs (Intel Xeon).", "DD-RSH-CAM relaxation of the host's own cell in our DFT code (10 atoms): 118 s on 8 vCPUs (Intel Xeon).", "HSE06 single point of a reference in our DFT code, 2 runs (1 to 2 atoms): 94 to 110 s each on 8 vCPUs (AMD EPYC, Intel Xeon).", "r²SCAN+rVV10 single point, with a search for lower states, in our DFT code, 4 runs (50 atoms): 75 to 276 s each on 8 vCPUs (AMD EPYC, Intel Xeon).", "r²SCAN+rVV10 single point of a reference in our DFT code, 2 runs (1 to 2 atoms): 5 to 14 s each on 8 vCPUs (AMD EPYC, Intel Xeon).", "G₀W₀ of the host in our DFT code (10 atoms): 150 s on 16 vCPUs (Intel Xeon).", "G₀W₀ of a doped supercell in our DFT code (50 atoms): 113 s on 16 vCPUs (AMD EPYC)."]}